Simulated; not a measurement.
{"formula": "Ta6Zn7", "space_group": "R-3m", "property": "surface energy and work function", "of": {"face": "(1 0 -1 1)", "termination": "half a plane of Zn, with 2 Zn at 0.40 Å beneath it as cut"}, "method": {"name": "r²SCAN on a slab", "program": "dft", "known_error": "In our r²SCAN tests, work functions were 0.2 eV too low on average and up to 0.7 (37 faces of 16 crystals), and five elements' mean surface energies within 21% of measurement; compounds' are untested."}, "notes": ["The surface stress is rough: in our test on one face of a metal, it went from 0.8 to 1.9 N/m with the mesh and the thickness.", "The cut leaves half of one plane on each side, and a face that ends in a whole plane can have very different values.", "The slab is bare and stoichiometric. A learned potential (PET-OMat) chose its cut and starting positions, from which r²SCAN relaxed it. A reconstruction may have been missed, and no other thickness was tried.", "The values leave out spin–orbit coupling."], "structure": {"cell": {"a": 5.016, "c": 27.309}, "sites": [["Ta", "6c", 0, 0, 0.1648], ["Ta", "6c", 0, 0, 0.3506], ["Ta", "6c", 0, 0, 0.4544], ["Zn", "3a", 0, 0, 0], ["Zn", "18h", 0.1641, 0.8359, 0.7419]], "relaxed_in": "r²SCAN", "starting_structure": "a calculated one from the Materials Project", "slab": {"atoms": 78, "thickness_A": 12.9, "surface_cell": {"a": 9.55, "b": 10.03, "gamma": 74.8}}}, "values": {"surface_energy_J_per_m2": 2.43, "work_function_eV": 4.45, "tensile_surface_stress_averaged_over_directions_N_per_m": 2.1, "outer_atoms_move_out_from_slab_middle_A": {"Zn": -0.2}}, "ground_state": {"method": "r²SCAN", "program": "dft", "energy_above_hull_meV_per_atom": 0, "magnetic_order": "none"}, "notes_on_the_results": {"notes": ["The cut breaks 32.4 Ta–Zn (2.80 to 2.97 Å), 15.1 Ta–Ta (2.90 to 3.17 Å) and 15.1 Zn–Zn (2.53 to 2.55 Å) bonds per nm², for the two new faces together.", "Another cut of this face gives 2.41 J/m², as the mean of its two sides.", "Another cut of this face gives 2.43 J/m², as the mean of its two sides."]}, "run_times": {"this_property": ["The learned potential PET-OMat, first guess at the structure, which DFT may not use (13 atoms): 17 s on 4 vCPUs (AMD EPYC).", "The learned potential PET-OMat, screening and relaxations of candidate slabs, 3 runs (at most 112 atoms): from 65 s (1 face) to 3.5 min (13 faces) on 16 vCPUs (AMD EPYC), summing to 6.1 min.", "r²SCAN relaxation in a fixed cell (26 atoms, 64 k-points, cell with vacuum, 5 steps): 87 s on 4 vCPUs (Intel Xeon 6975P-C).", "r²SCAN relaxation in a fixed cell, 2 runs (39 atoms, 32 k-points, cell with vacuum): 44 s (7 steps) and 1.9 min (6 steps) on 16 vCPUs (AMD EPYC).", "r²SCAN single point, 3 runs: from 79 s (26 atoms, 121 k-points, cell with vacuum) to 2.4 min (13 atoms, 1,056 k-points) on 4 vCPUs (Intel Xeon), summing to 5.9 min.", "r²SCAN single point, 2 runs: 29 s (13 atoms, 968 k-points) and 55 s (39 atoms, 66 k-points, cell with vacuum) on 16 vCPUs.", "r²SCAN single point (39 atoms, 66 k-points, cell with vacuum): 6 s on one H100 GPU.", "r²SCAN relaxation in a fixed cell, 2 runs (78 atoms, 16 k-points, cell with vacuum): 3.9 min (7 steps) and 6.4 min (6 steps) on 16 vCPUs (Intel Xeon).", "r²SCAN single point, 3 runs: from 53 s (26 atoms, 576 k-points) to 7.2 min (78 atoms, 36 k-points, cell with vacuum) on 16 vCPUs, summing to 11 min.", "Together these used 8.9 vCPU-hours and 6 s of an H100.", "These runs were for 5 cuts of its faces together."]}}